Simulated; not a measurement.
{"formula": "Ta4Mo2Ga3C3", "space_group": "C2/c", "property": "electric field gradients and quadrupole couplings", "method": {"name": "r²SCAN", "program": "dft", "known_error": "In our tests on 74 crystals, 83 quadrupole couplings of various elements lay typically 10% from the measured ones, and within 25% four times in five, though small ones can be far off."}, "notes": ["The gradients are for atoms at rest. Vzz is the tensor's principal value of largest size. A coupling is the size of eQVzz/h, for the isotope's tabulated quadrupole moment Q (Stone, IAEA, INDC(NDS)-0833, 2021). A site's number counts its element's sites in the structure's order.", "Spin–orbit coupling is left out, which can move the gradients at and beside Ta. In our tests it moved some heavy elements' by next to nothing, and Bi's in Bi₂Se₃ by over half."], "caution": "Some of these results are doubtful; see the notes after them.", "values": {"sites": {"Ta1": {"Vzz_1e21_V_per_m2": 7.85, "asymmetry": 0.11, "isotope": "181Ta", "quadrupole_coupling_size_MHz": 602, "highest_NQR_line_MHz": 129}, "Ta2": {"Vzz_1e21_V_per_m2": 7.89, "asymmetry": 0.14, "isotope": "181Ta", "quadrupole_coupling_size_MHz": 605, "highest_NQR_line_MHz": 129}, "Mo": {"Vzz_1e21_V_per_m2": -1.29, "asymmetry": 0.74, "isotope": "95Mo", "quadrupole_coupling_size_MHz": 0.684, "highest_NQR_line_MHz": 0.189}, "Ga1": {"Vzz_1e21_V_per_m2": -12.5, "asymmetry": 0.17, "Vzz_axis": "at 38° to its shortest bond (to Mo)", "isotope": "69Ga", "quadrupole_coupling_size_MHz": 51.7, "highest_NQR_line_MHz": 26.0}, "Ga2": {"Vzz_1e21_V_per_m2": -12.6, "asymmetry": 0.21, "Vzz_axis": "at 36° to its shortest bond (to Mo)", "isotope": "69Ga", "quadrupole_coupling_size_MHz": 52.1, "highest_NQR_line_MHz": 26.3}, "C1": {"Vzz_1e21_V_per_m2": 0.62, "asymmetry": 0.15}, "C2": {"Vzz_1e21_V_per_m2": 0.31, "asymmetry": 0.89}}}, "structure": {"cell": {"a": 9.331, "b": 5.391, "c": 13.606, "beta": 103.26}, "sites": [["Ta", "8f", 0.114, 0.0879, 0.0916], ["Ta", "8f", 0.2216, 0.0808, 0.4085], ["Mo", "8f", 0.0514, 0.4197, 0.9138], ["Ga", "4e", 0, 0.8945, 0.25], ["Ga", "8f", 0.1554, 0.4279, 0.2512], ["C", "4c", 0.25, 0.25, 0], ["C", "8f", 0.0857, 0.2428, 0.5001]], "relaxed_in": "r²SCAN", "starting_structure": "a calculated one from the Open Quantum Materials Database"}, "ground_state": {"method": "r²SCAN", "program": "dft", "energy_above_hull_meV_per_atom": 70, "magnetic_order": "none"}, "notes_on_the_results": {"notes": ["By Löwdin's projections, Ga1's p orbital along the axis of Vzz holds 0.99 electrons, and the two across it 0.66 each on average; Ga2's p orbital along the axis of Vzz holds 0.99 electrons, and the two across it 0.66 each on average. These counts move charge from anions to cations, so they compare only between sites with like neighbours, and to about 0.03 electron. In our tests such counts followed large changes of a gradient, but not always those of about 10%.", "At Ta1, Ta2, Mo, C1 and C2, a coarser mesh of k-points may change the gradient by up to a quarter, or by 0.04 × 10²¹ V/m² where it is small.", "Where the asymmetry is near 1, Vzz's sign and axis say little."]}, "run_times": {"this_property": ["r²SCAN single point with electric field gradients, 2 runs (24 atoms): 31 s (300 k-points) and 82 s (576 k-points) on 16 vCPUs (Intel Xeon).", "r²SCAN single point (24 atoms, 300 k-points): 45 s on 16 vCPUs (Intel Xeon).", "Together these used 42 vCPU-minutes."]}}